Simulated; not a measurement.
{"formula": "Lu6Si4O17", "space_group": "P2/c", "property": "large polarons", "method": {"name": "r²SCAN, by Fröhlich's model and Feynman's solution of it, from the band masses, the Born charges and the vibrations at Γ", "program": "dft", "known_error": "In our tests on six simple semiconductors and halides, the electrons' coupling lay within 20% of the value that follows from measurements in five (listed by Devreese, arXiv:cond-mat/0004497) and was half of it in CuCl (whose measured phonon we took from memory), and holes, edges of d or f bands and compounds of Pb, Bi or Po weren't tested."}, "notes": ["r²SCAN puts lutetium's filled 4f level too high, which may make the holes too heavy. In our tests on 66 wide-gap oxides of Lu, their conductivity mass in r²SCAN was typically 1.5 times that on HSE06's bands, and in 20 it was over twice that.", "Masses are in electron masses, at the polar phonons' energy from each band edge, and α is the Fröhlich coupling. The model leaves out short-range forces, which can trap a carrier whatever its α.", "The remaining notes are on the crystal's structure and ground state.", "The gap in r²SCAN is typically 20 to 30% too narrow, by our tests."], "caution": "Some of these results are doubtful; see the notes after them.", "structure": {"cell": {"a": 10.612, "b": 6.734, "c": 10.361, "beta": 112.04}, "sites": [["Lu", "4g", 0.0745, 0.1557, 0.4277], ["Lu", "4g", 0.3264, 0.4013, 0.6989], ["Lu", "4g", 0.4531, 0.2526, 0.0339], ["Si", "4g", 0.1139, 0.3664, 0.8952], ["Si", "4g", 0.2773, 0.0793, 0.2356], ["O", "2e", 0, 0.5466, 0.25], ["O", "4g", 0.0565, 0.1696, 0.9455], ["O", "4g", 0.1335, 0.1427, 0.2477], ["O", "4g", 0.1432, 0.4524, 0.5066], ["O", "4g", 0.2531, 0.3296, 0.8692], ["O", "4g", 0.2565, 0.0983, 0.6227], ["O", "4g", 0.3478, 0.2709, 0.1909], ["O", "4g", 0.3902, 0.0186, 0.3875], ["O", "4g", 0.4813, 0.4162, 0.61]], "relaxed_in": "r²SCAN", "starting_structure": "a guess, made by putting other elements into another crystal's structure, and relaxing or resizing it with learned potentials"}, "values": {"electron_frohlich_coupling": 2.15, "electron_polaron_binding_meV": 146, "electron_polaron_mass_m_e": 0.75, "hole_frohlich_coupling": 7.75, "hole_polaron_binding_meV": null, "hole_polaron_mass_m_e": null, "mean_longitudinal_polar_phonon_meV": 66}, "ground_state": {"method": "r²SCAN", "program": "dft", "energy_above_hull_meV_per_atom": 2, "magnetic_order": "none"}, "notes_on_the_results": {"notes": ["ε∞ is 3.25 and ε₀ is 9.74, and 1/ε∞ − 1/ε₀, as a mean over directions, is 0.204. The longitudinal polar modes that screen most lie between 34 and 129 meV. One mean stands for them only roughly.", "Electrons, at Γ: the conductivity mass is 0.49, and α uses ⟨√m⟩² = 0.49. Summed over the polar modes, α is 2.15, and with a mean phonon of 66 meV the length √(ħ/2mω) is 10.8 Å. The polaron is bound by 146 meV, and its mass is 0.75.", "Holes, at Γ: the conductivity mass is 3.2, and α uses ⟨√m⟩² = 6.4. Summed over the polar modes, α is 7.75, and with a mean phonon of 66 meV the length √(ħ/2mω) is 3.0 Å. The polaron is bound by 613 meV, and its mass is 2100. With the band's anisotropy, the coupling is taken to add to the polaron's mass as α = 14.42 would in a round band. By direction and band, the masses run from about 0.97 to 77 or more, so one mass stands for them only roughly. The polaron's binding and mass count as no value, since so strongly coupled a carrier may well trap itself and hop, which a large polaron's model doesn't describe."]}, "run_times": {"this_property": ["r²SCAN DFPT Γ-point phonons, permittivity and Born charges with their ground state (54 atoms, 18 k-points, further k-points of its own for the field's response): 4.0 min on 16 vCPUs (AMD EPYC).", "r²SCAN single point with band energies, 3 runs (54 atoms, 18 k-points): from 27 s (bands at 16 k-points) to 50 s (bands at 105 k-points) on 16 vCPUs, summing to 2.0 min.", "Together these used 96 vCPU-minutes."]}}